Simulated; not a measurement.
{"formula": "BaCaAl", "space_group": "I4mm", "property": "relaxed structure and formation energy", "method": {"name": "r²SCAN", "program": "dft", "known_error": "On alloys and other crystals with few anions or none in our tests, it missed measured formation enthalpies by 0.05 eV per atom and volumes by 1.5% on average. Its competing phases and elements may have used any of our builds. Put on one zero, their energies agreed within 0.13 meV per atom in nine of ten, but about one magnetic run in fifty ended in another state."}, "notes": ["A learned potential took the relaxation's first steps, and DFT finished it. No distortion of lower symmetry was looked for, except any that an order of spins or orbitals brings, so the crystal may be unstable against one.", "The hull is built from a list of measured and predicted phases of these elements, in the same method. Most of those were relaxed by a learned potential and then loosely by DFT, which in a few left the potential's cell as it was.", "The states at the Fermi level are averaged over about 0.1 eV.", "The formation energy is relative to bcc Ba, fcc Ca and fcc Al.", "Our list of phases has no other structure of this formula, so none was compared."], "caution": "Some of these results are doubtful; see the notes after them.", "structure": {"cell": {"a": 3.94, "c": 14.602}, "sites": [["Ba", "2a", 0, 0, 0], ["Ca", "2a", 0, 0, 0.2636], ["Al", "2a", 0, 0, 0.6531]], "relaxed_in": "r²SCAN", "before_relaxation": {"source": "a calculated one from the Alexandria database", "space_group": "I4mm", "cell": {"a": 3.934, "c": 14.514}, "sites": [["Ba", "2a", 0, 0, 0], ["Ca", "2a", 0, 0, 0.2671], ["Al", "2a", 0, 0, 0.6537]]}}, "values": {"formation_energy_eV_per_atom": -0.119, "energy_above_hull_meV_per_atom": 75, "cohesive_energy_eV_per_atom": 2.69, "band_gap_eV": 0.0, "states_at_fermi_level_per_eV_per_atom": 0.36, "unenhanced_sommerfeld_coefficient_mJ_per_K2_per_mol_of_atoms": 0.84, "density_g_per_cm3": 2.99, "volume_Å3_per_atom": 37.78, "magnetic_order": "antiferromagnetic", "kind_of_order_is_decided_in_this_method": true, "net_moment_μB_per_formula_unit": 0.0, "dimensions_of_bonding": 3, "is_polar": true, "nearest_neighbours_Å": {"Ca–Al": 3.22, "Ba–Al": 3.57}, "neighbours": {"Ba": "4 Al at 3.57 Å, 5 Ca (1 at 3.85 and 4 at 4.44 Å) and 4 Ba at 3.94 Å", "Ca": "4 Al at 3.22 Å, 5 Ba (1 at 3.85 and 4 at 4.44 Å) and 4 Ca at 3.94 Å", "Al": "4 Ca at 3.22 Å and 4 Ba at 3.57 Å"}, "shortest_distances_of_other_pairs_Å": {"Al–Al": 3.94}, "energy_above_that_mixture_meV_per_atom": 75}, "notes_on_the_results": {"notes": ["Only some starts reach its moments, and DFT often gives such a metal moments that the real one lacks, so this one's may not be real."]}, "run_times": {"relaxation_and_ground_state": ["The learned potential PET-MAD, first guess at the structure, which DFT may not use (3 atoms): 17 s on 4 vCPUs (Intel Xeon).", "r²SCAN single point, 9 runs: from 7 s (3 atoms, 400 k-points, light settings) to 18 s (6 atoms, 200 k-points, spin-polarised, light settings) on 4 vCPUs, summing to 1.8 min.", "r²SCAN single point (6 atoms, 288 k-points, spin-polarised, light settings): 19 s on 16 vCPUs (AMD EPYC).", "r²SCAN relaxation, 2 runs (3 atoms, 400 k-points, 5 steps): 10 s and 58 s (spin-polarised) on 4 vCPUs.", "r²SCAN relaxation, 4 runs (5 steps): from 14 s (3 atoms, 1,944 k-points) to 42 s (6 atoms, 972 k-points, spin-polarised) on 16 vCPUs, summing to 1.8 min.", "r²SCAN single point with band energies (6 atoms, 972 k-points, bands at 173 k-points, spin-polarised): 65 s on 16 vCPUs (Intel Xeon).", "Together these used 65 vCPU-minutes."]}}